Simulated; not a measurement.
{"formula": "SrYAgS3", "space_group": "C2/m", "property": "lattice thermal conductivity", "of": {"temperature_K": 300}, "method": {"name": "harmonic phonons by finite displacements in r²SCAN", "program": "Our DFT code for the forces and phonopy 4.13 for the interpolation, with our own scripts for the force constants and sums", "known_error": "In our tests of r²SCAN, 11 of 136 crystals with a measured structure had an imaginary mode, and in 7 crystals whose lowest mode was at 20i to 73i cm⁻¹, VASP's lay within 9 cm⁻¹ of it."}, "notes": ["Wavevectors q are in the reciprocal axes of the conventional cell.", "The remaining notes are on the crystal's structure and ground state.", "r²SCAN puts Cu's and Ag's filled d levels too high, so such a compound's gap is typically 0.6 to 1.1 eV too narrow, and can close."], "values": {"conductivity_W_per_m_K": null}, "structure": {"cell": {"a": 17.332, "b": 3.971, "c": 8.362, "beta": 103.61}, "sites": [["Ag", "4i", 0.021, 0, 0.7119], ["Sr", "4i", 0.3668, 0, 0.9297], ["Y", "4i", 0.3354, 0, 0.4137], ["S", "2a", 0, 0, 0], ["S", "2d", 0, 0.5, 0.5], ["S", "4i", 0.1724, 0, 0.3614], ["S", "4i", 0.1802, 0, 0.819]], "relaxed_in": "r²SCAN", "starting_structure": "a calculated one, made by putting other elements into a structure from the Materials Project or the Crystallography Open Database and relaxing it with the learned potential PET-OMat"}, "ground_state": {"method": "r²SCAN", "program": "our DFT code", "energy_above_hull_meV_per_atom": 4, "magnetic_order": "none"}, "notes_on_the_results": {"notes": ["No conductivity was calculated, since the Boltzmann equation needs every phonon to be real.", "There are imaginary modes at 2 of the 6 wavevectors that were calculated. The lowest calculated mode is 18i cm⁻¹ at q = (1/2, 1/2, 1/2). It has 93% of its kinetic energy on Ag, and moves the atoms mostly along b. Ag moves furthest. So the crystal would probably distort at 0 K, unless zero-point motion prevents it. Heat can make such a structure stable, which harmonic phonons can't show."]}, "run_times": {"this_property": ["Our DFT code, r²SCAN single point, 106 runs: from 8 s (12 atoms, 112 k-points) to 34 s (24 atoms, 56 k-points) on 16 vCPUs, summing to 37 min.", "Our DFT code, r²SCAN DFPT permittivity and Born charges with their ground state (12 atoms, 96 k-points, further k-points of its own for the field's response): 41 s on 16 vCPUs (AMD EPYC).", "phonopy, phonon spectrum and thermal properties from given force constants (12 atoms): 6 s on 4 vCPUs (AMD EPYC).", "phonopy, phonon density of states from given force constants (12 atoms): 3 s on 4 vCPUs (AMD EPYC).", "Together these used 10 vCPU-hours."]}}